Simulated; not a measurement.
{"formula": "BiNi2BP2O10", "space_group": "P2_1/m", "property": "phonon spectrum", "method": {"name": "harmonic phonons by finite displacements in r²SCAN+U", "program": "The DFT code for the forces and phonopy 4.13 for the interpolation, with our own scripts for the force constants and sums", "known_error": "In our tests of r²SCAN on magnetic insulators, mostly with a U, the highest optical frequency at Γ, without any longitudinal shift, was typically 1% from the measured one and at worst 35% (17 crystals), and the entropy, which lacks the spins' part, up to 22% too low (4)."}, "notes": ["The force constants are from frozen waves at 12 distinct wavevectors, on a superlattice that is at least 12 Å across.", "The LO–TO splitting is from Born charges and ε∞ found by perturbation theory with PBEsol+U, on the crystal as relaxed in PBEsol+U, with a U of 6.2 eV on Ni, so the longitudinal modes and the highest frequency are less sure than the rest.", "The optical frequencies at Γ are without the shift of the longitudinal modes.", "The sums over the modes are given whether or not the crystal survives to each temperature, and leave out anharmonicity, thermal expansion and the spins' part.", "An instability between the calculated wavevectors could be missed, as could a weak one to a uniform strain.", "The Debye temperature is that of a Debye spectrum with the same mean frequency, and can lie far from the usual one, which rests on the sound waves.", "The dispersion's lines are in the reciprocal axes of the conventional cell, and run from Γ up to the wave that doubles the primitive cell. A point with * is interpolated, which is least sure for the lowest branches, and can make a real mode imaginary. At ζ = 0 the longitudinal modes have their shift for that direction. Only the lowest and the highest modes are listed, and … stands for the rest.", "Wavevectors q are in the reciprocal axes of the conventional cell.", "The vibrations are calculated without spin–orbit coupling, which can shift them with such heavy atoms.", "The remaining notes are on the crystal's structure and ground state.", "In our tests on oxides of divalent Mn or Ni, the gap in r²SCAN with a U was mostly too narrow, by up to 1.8 eV.", "r²SCAN+U can choose the wrong magnetic order, or give one to a crystal that really has none."], "structure": {"cell": {"a": 5.052, "b": 11.262, "c": 6.335, "beta": 107.1}, "sites": [["Bi", "2e", 0.2489, 0.25, 0.0566], ["Ni", "4f", 0.1509, 0.6058, 0.6648], ["B", "2e", 0.4377, 0.25, 0.512], ["P", "4f", 0.2937, 0.5645, 0.2144], ["O", "2e", 0.1513, 0.25, 0.3639], ["O", "2e", 0.6258, 0.25, 0.3743], ["O", "4f", 0.0833, 0.5492, 0.3451], ["O", "4f", 0.1463, 0.6253, 0.9922], ["O", "4f", 0.4303, 0.0518, 0.1815], ["O", "4f", 0.4658, 0.1446, 0.6542]], "relaxed_in": "r²SCAN+U (U = 2.4 eV on Ni)", "starting_structure": "a measured one from the Crystallography Open Database"}, "values": {"has_imaginary_modes": false, "highest_frequency_cm-1": 1186, "optical_frequencies_at_gamma_cm-1": [72, 79, 90, 91, 101, 110, 117, 130, 136, 143, 149, 154, 166, 168, 170, 190, 194, 197, 208, 211, 212, 214, 217, 223, 232, 240, 244, 258, 261, 264, 272, 291, 298, 302, 318, 321, 332, 333, 336, 346, 350, 360, 368, 396, 412, 412, 425, 430, 443, 445, 457, 511, 529, 531, 536, 536, 541, 558, 559, 561, 574, 576, 597, 618, 619, 629, 633, 636, 638, 760, 760, 861, 874, 900, 902, 922, 922, 995, 1010, 1012, 1014, 1017, 1025, 1032, 1038, 1044, 1059, 1074, 1086, 1087, 1108, 1131, 1176], "highest_longitudinal_frequency_at_gamma_cm-1": 1186, "frequencies_at_zone_boundary_cm-1": {"q = (0, 1/2, 0)": [45, 45, 55, 55, 83, 83, 101, 101, 119, 119, 128, 128, 139, 139, 165, 165, 176, 176, 193, 193, 204, 204, 212, 212, 216, 216, 230, 230, 251, 251, 262, 262, 283, 283, 286, 286, 312, 312, 330, 330, 340, 340, 341, 341, 361, 361, 403, 403, 420, 420, 431, 431, 458, 458, 519, 519, 535, 535, 538, 538, 559, 559, 569, 569, 599, 599, 623, 623, 629, 629, 638, 638, 760, 760, 877, 877, 901, 901, 922, 922, 1004, 1004, 1014, 1014, 1019, 1019, 1043, 1043, 1062, 1062, 1085, 1085, 1120, 1120, 1173, 1173], "q = (1/2, 0, 1/2)": [60, 67, 67, 82, 94, 99, 103, 121, 123, 145, 149, 153, 161, 162, 180, 180, 181, 186, 187, 192, 202, 202, 208, 214, 224, 224, 232, 234, 237, 240, 249, 255, 275, 283, 285, 286, 306, 310, 316, 319, 331, 354, 364, 365, 384, 385, 386, 419, 425, 433, 442, 445, 449, 460, 516, 520, 534, 537, 538, 538, 541, 550, 560, 567, 574, 596, 614, 626, 630, 632, 642, 647, 738, 749, 860, 863, 894, 900, 952, 954, 989, 997, 1020, 1021, 1027, 1035, 1036, 1042, 1050, 1059, 1074, 1084, 1110, 1134, 1135, 1145], "q = (1/2, 0, 0)": [62, 74, 77, 91, 100, 104, 112, 116, 120, 123, 133, 142, 155, 156, 158, 161, 164, 170, 173, 193, 203, 206, 206, 213, 220, 230, 233, 236, 237, 239, 245, 264, 266, 284, 286, 293, 314, 314, 323, 324, 341, 347, 362, 365, 390, 392, 401, 418, 428, 431, 444, 448, 456, 462, 510, 517, 530, 532, 533, 540, 542, 546, 565, 566, 571, 586, 619, 628, 630, 639, 650, 655, 736, 736, 860, 865, 903, 916, 954, 962, 987, 995, 1005, 1018, 1021, 1034, 1034, 1049, 1050, 1051, 1066, 1094, 1107, 1121, 1136, 1162], "q = (0, 0, 1/2)": [64, 71, 72, 74, 88, 92, 113, 113, 118, 129, 134, 142, 144, 149, 155, 158, 161, 178, 182, 194, 196, 205, 207, 212, 225, 226, 227, 238, 238, 239, 255, 264, 265, 270, 270, 273, 285, 306, 318, 333, 343, 350, 353, 358, 371, 376, 392, 411, 425, 431, 449, 453, 457, 462, 516, 521, 521, 526, 536, 541, 543, 546, 561, 572, 582, 596, 612, 625, 631, 640, 642, 652, 759, 762, 858, 872, 918, 919, 926, 946, 989, 998, 1010, 1013, 1025, 1040, 1048, 1049, 1063, 1072, 1081, 1084, 1085, 1125, 1154, 1180], "q = (1/2, 1/2, 0)": [65, 65, 86, 86, 100, 100, 119, 119, 121, 121, 137, 137, 153, 153, 161, 161, 168, 168, 193, 193, 201, 201, 217, 217, 217, 217, 232, 232, 245, 245, 252, 252, 266, 266, 296, 296, 313, 313, 324, 324, 332, 332, 373, 373, 393, 393, 409, 409, 428, 428, 447, 447, 457, 457, 516, 516, 527, 527, 537, 537, 546, 546, 565, 565, 578, 578, 622, 622, 638, 638, 651, 651, 736, 736, 863, 863, 908, 908, 956, 956, 991, 991, 1014, 1014, 1028, 1028, 1044, 1044, 1050, 1050, 1079, 1079, 1113, 1113, 1150, 1150], "q = (1/2, 1/2, 1/2)": [66, 66, 75, 75, 97, 97, 122, 122, 130, 130, 155, 155, 167, 167, 180, 180, 183, 183, 191, 191, 199, 199, 211, 211, 223, 223, 230, 230, 234, 234, 268, 268, 277, 277, 279, 279, 305, 305, 318, 318, 340, 340, 363, 363, 378, 378, 403, 403, 434, 434, 442, 442, 457, 457, 519, 519, 533, 533, 537, 537, 547, 547, 569, 569, 578, 578, 625, 625, 629, 629, 645, 645, 743, 743, 862, 862, 897, 897, 953, 953, 994, 994, 1017, 1017, 1031, 1031, 1045, 1045, 1055, 1055, 1076, 1076, 1125, 1125, 1137, 1137], "q = (0, 1/2, 1/2)": [66, 66, 78, 78, 95, 95, 112, 112, 123, 123, 139, 139, 145, 145, 154, 154, 181, 181, 189, 189, 195, 195, 209, 209, 227, 227, 229, 229, 242, 242, 260, 260, 267, 267, 277, 277, 283, 283, 332, 332, 336, 336, 359, 359, 376, 376, 402, 402, 431, 431, 445, 445, 462, 462, 518, 518, 530, 530, 536, 536, 544, 544, 567, 567, 584, 584, 628, 628, 632, 632, 645, 645, 760, 760, 866, 866, 918, 918, 934, 934, 993, 993, 1013, 1013, 1026, 1026, 1043, 1043, 1073, 1073, 1085, 1085, 1111, 1111, 1167, 1167]}, "dispersion_cm-1": {"(ζ, 0, 0)": {"ζ = 0": [0, 0, 0, 72, 79, 90, 91, 101, 110, 123, 130, 143, 144, 149, 154, 166, 169, "…", 1086, 1087, 1131, 1162, 1176], "ζ = 1/4": [54, 59, 78, 79, 85, 87, 98, 108, 121, 126, 127, 141, 141, 143, 152, "…", 1090, 1099, 1126, 1154, 1165], "ζ = 1/2": [62, 74, 77, 91, 100, 104, 112, 116, 120, 123, 133, 142, 155, 156, 158, "…", 1094, 1107, 1121, 1136, 1162]}, "(0, ζ, 0)": {"ζ = 0": [0, 0, 0, 79, 88, 90, 91, 102, 110, 117, 136, 137, 149, 149, 154, 166, 168, "…", 1087, 1108, 1131, 1162, 1176], "ζ = 1/4*": [21, 29, 48, 71, 73, 90, 93, 112, 113, 119, 128, 132, 144, 145, 159, "…", 1086, 1112, 1128, 1166, 1176], "ζ = 1/2": [45, 45, 55, 55, 83, 83, 101, 101, 119, 119, 128, 128, 139, 139, 165, 165, 176, 176, 193, 193, 204, 204, 212, 212, 216, 216, 230, 230, 251, 251, "…", 1043, 1043, 1062, 1062, 1085, 1085, 1120, 1120, 1173, 1173]}, "(0, 0, ζ)": {"ζ = 0": [0, 0, 0, 72, 79, 90, 91, 101, 110, 120, 130, 136, 143, 149, 154, 166, 168, "…", 1086, 1087, 1131, 1146, 1186], "ζ = 1/4*": [42, 45, 76, 80, 81, 82, 101, 109, 113, 122, 134, 137, 139, 146, 151, "…", 1085, 1086, 1128, 1150, 1183], "ζ = 1/2": [64, 71, 72, 74, 88, 92, 113, 113, 118, 129, 134, 142, 144, 149, 155, "…", 1084, 1085, 1125, 1154, 1180]}}, "density_of_states": {"bin_width_cm-1": 100, "percent_of_modes": [6, 15, 16, 11, 8, 12, 6, 2, 3, 6, 11, 4]}, "mean_frequency_cm-1": 496, "mean_frequency_by_element_cm-1": {"Bi": 106, "Ni": 203, "B": 824, "P": 650, "O": 530}, "debye_temperature_of_the_mean_frequency_K": 951, "widest_gap_cm-1": 96, "branch_groups": [{"branches": 54, "range_cm-1": [0, 465], "kinetic_energy_percent": {"O": 58, "Ni": 22, "Bi": 11}}, {"branches": 12, "range_cm-1": [509, 600], "kinetic_energy_percent": {"O": 79, "P": 17}}, {"branches": 6, "range_cm-1": [612, 656], "kinetic_energy_percent": {"O": 82, "P": 15}}, {"branches": 2, "range_cm-1": [735, 762], "kinetic_energy_percent": {"O": 88}}, {"branches": 2, "range_cm-1": [858, 879], "kinetic_energy_percent": {"O": 51, "B": 47}}, {"branches": 4, "range_cm-1": [894, 964], "kinetic_energy_percent": {"B": 57, "O": 41}}, {"branches": 16, "range_cm-1": [987, 1186], "kinetic_energy_percent": {"O": 63, "P": 29}}], "zero_point_energy_meV_per_atom": 92.2, "vibrational_free_energy_meV_per_atom": {"50 K": 92, "100 K": 91, "200 K": 83, "298 K": 70, "600 K": -2, "1000 K": -148}, "vibrational_entropy_J_per_K_mol_atoms": {"50 K": 1.0, "100 K": 3.9, "200 K": 10.2, "298 K": 15.9, "600 K": 29.2, "1000 K": 40.7}, "isochoric_heat_capacity_J_per_K_mol_atoms": {"50 K": 2.3, "100 K": 6.3, "200 K": 12.3, "298 K": 16.1, "600 K": 21.5, "1000 K": 23.5}, "isochoric_specific_heat_at_298_K_J_per_g_K": 0.46, "mean_on_site_force_constant_N_per_m": {"Bi": 215, "Ni": 167, "B": 473, "P": 1008, "O": 351}, "rms_displacement_along_one_axis_at_298_K_Å": {"Bi": 0.074, "Ni": 0.073, "B": 0.068, "P": 0.06, "O": 0.082}, "rms_displacement_along_one_axis_at_0_K_Å": {"Bi": 0.031, "Ni": 0.041, "B": 0.05, "P": 0.038, "O": 0.055}, "rms_displacement_by_axis_at_298_K_Å": {"Bi": {"a": 0.072, "b": 0.084, "c": 0.062}, "Ni": {"a": 0.075, "b": 0.074, "c": 0.068}, "B": {"a": 0.066, "b": 0.071, "c": 0.069}, "P": {"a": 0.063, "b": 0.058, "c": 0.059}, "O": {"a": 0.079, "b": 0.084, "c": 0.082}}}, "ground_state": {"method": "r²SCAN+U", "program": "dft", "energy_above_hull_meV_per_atom": 0, "magnetic_order": "antiferromagnetic"}, "notes_on_the_results": {"notes": ["The zone's boundary is listed only where a wave doubles the cell. The softest mode there has 39% of its kinetic energy on Bi, 28% on O, 21% on Ni and 11% on P.", "The forces are those of its calculated antiferromagnetic order at 0 K."]}, "run_times": {"this_property": ["r²SCAN+U single point, 327 runs (spin-polarised): from 22 s (32 atoms, 48 k-points) to 4.5 min (128 atoms, 12 k-points) on 16 vCPUs, summing to 9.3 h.", "PBEsol+U single point (32 atoms, 24 k-points, spin-polarised): 46 s on 4 vCPUs (AMD EPYC).", "PBEsol+U single point (32 atoms, 126 k-points, spin-polarised): 49 s on 16 vCPUs (AMD EPYC).", "PBEsol+U relaxation (32 atoms, 24 k-points, spin-polarised, 6 steps): 34 s on 16 vCPUs (AMD EPYC).", "PBEsol+U single point with band energies, 3 runs (32 atoms, 126 k-points, spin-polarised): from 47 s (bands at 20 k-points) to 1.7 min (bands at 31 k-points) on 16 vCPUs (AMD EPYC), summing to 3.9 min.", "PBEsol+U DFPT permittivity and Born charges with their ground state (32 atoms, 24 k-points, 192-point k-mesh for the field's response in a reduced basis, spin-polarised): 9.4 min on 16 vCPUs (AMD EPYC).", "phonopy, phonon spectrum and thermal properties from given force constants (32 atoms): 11 s on 4 vCPUs (AMD EPYC).", "phonopy, phonon density of states from given force constants (32 atoms): 4 s on 4 vCPUs (AMD EPYC).", "phonopy, phonon dispersion from given force constants (32 atoms): 2 s on 4 vCPUs (AMD EPYC).", "Together these used 152 vCPU-hours."]}}